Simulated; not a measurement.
{"series": "On LiF(100), HL hands one L to one Li atom, and leaves with one of the surface's halogen atoms", "what_changes": "the ligand L", "about": "These values are gathered from the members' own records, and the series may have further members that aren't given here. A pair of members is compared in the methods that have both. The methods disagree on it if two put it in opposite orders, each by more than any stated margin, and it's otherwise too close to tell if one is within that margin. Signs are counted likewise. A percentage is null where the mean size is within the margin. Agreement between methods doesn't show that they're right.", "quantities": [{"quantity": "the barrier from the lowest earlier minimum on the surface to the saddle, in eV", "methods_and_checks": ["A model of a step in thermal atomic layer etching. Materials and reagents are varied systematically, so this pair needn't be a known or workable etch. A star marks what is bound to the surface. Each gas is the one written molecule, though some would condense or form dimers, as those of Al and Ga do strongly. Plane-wave PAW DFT on slabs in the DFT code, with no zero-point terms. A learned potential proposed the structures, r²SCAN+rVV10 converged them, and any other method is a single point on those. This sort missed our check against the temperatures at which chlorosilanes begin to exchange Cl for F on fluoride powders, which tests only an order. Over 14 cases, the path's highest point over the free reagent in r²SCAN+rVV10 put 16 of 22 like pairs (73%) in the measured order, where the mark was 75% and chance gives 50%. No other reagent or sort of surface was tested. Si(CH₃)₄, which doesn't react, lay above SiCl₄ on 5 of the 5 fluorides that have both values, where the mark was 5 of 6. No single step's measured barrier was found. RPBE has no dispersion term, so can put a state that dispersion binds, as it does a large adsorbed molecule, far too high. The methods' agreement is therefore also counted without it. A search with twice the effort and another seed led DFT to a highest saddle or a product over 0.1 eV lower in 8 of 28 repeated cases (by up to 1.19 eV), and to another sort of outcome in 3. On bare oxides alone, it found a lower one in 4 of 7. "], "members": [{"member": "Br", "note": "F* + HBr → Br* + HF. H goes to a bridging F of the same Li atom. A learned potential found a lower route with no saddle. A second try's path, which wasn't taken, has its top 0.2 eV lower in r²SCAN+rVV10, so there may be an easier way. Its own record lists a doubt. Its saddle is very loose, or another motion's.", "r²SCAN+rVV10": 0.78, "HSE06-D3(BJ)": 0.68, "rev-vdW-DF2": 0.76, "RPBE": 0.62, "ωB97M-V": 0.76}, {"member": "CF₃COO", "note": "F* + CF₃COOH → CF₃COO* + HF. H goes to a bridging F that isn't bonded to that Li atom. Once the gas had left, the ligand moved to another atom. The path rises with no saddle."}, {"member": "CH₃COO", "note": "F* + CH₃COOH → CH₃COO* + HF. H goes to a bridging F that isn't bonded to that Li atom. Once the gas had left, the ligand moved to another atom. No saddle was found on its path, and the barrier is unknown."}, {"member": "Cl", "note": "F* + HCl → Cl* + HF. H goes to a bridging F of the same Li atom. A learned potential found a lower route with no saddle. Its own record lists a doubt.", "r²SCAN+rVV10": 0.83, "HSE06-D3(BJ)": 0.76, "rev-vdW-DF2": 0.79, "RPBE": 0.68, "ωB97M-V": 0.84}, {"member": "HCOO", "note": "F* + HCOOH → HCOO* + HF. H goes to a bridging F that isn't bonded to that Li atom. Once the gas had left, the ligand moved to another atom. The path rises with no saddle."}, {"member": "I", "note": "F* + HI → I* + HF. H goes to a bridging F that isn't bonded to that Li atom. Once the gas had left, the ligand moved to another atom. The path rises with no saddle."}, {"member": "OCH₃", "note": "F* + CH₃OH → OCH₃* + HF. H goes to a bridging F of the same Li atom. In r²SCAN+rVV10 this path's own products lie 0.1 eV above the saddle. Its own record lists a doubt.", "r²SCAN+rVV10": 1.34, "HSE06-D3(BJ)": 1.31, "rev-vdW-DF2": 1.33, "RPBE": 1.41, "ωB97M-V": 1.35}, {"member": "acac", "note": "F* + Hacac → acac* + HF. acac is acetylacetonate. H goes to a bridging F that isn't bonded to that Li atom. A learned potential found a lower route with no saddle. No path was converged up to one of its minima, so a higher saddle may lie there. Other bonds have also changed by the path's end. Once the gas had left, the ligand moved to another atom. Its path's highest saddle is another motion's."}, {"member": "hfac", "note": "F* + Hhfac → hfac* + HF. hfac is hexafluoroacetylacetonate. H goes to a bridging F that isn't bonded to that Li atom. The path rises with no saddle."}, {"member": "tfac", "note": "F* + Htfac → tfac* + HF. tfac is trifluoroacetylacetonate. H goes to a bridging F that isn't bonded to that Li atom. No path was converged up to one of its minima, so a higher saddle may lie there. Once the gas had left, the ligand moved to another atom. Its path's highest saddle is another motion's."}], "agreement": {"margin": 0.03, "all methods but RPBE": {"on_each_member's_sign": {"agree": 3, "disagree": 0}, "on_each_pair's_order": {"agree": 2, "disagree": 0, "too_close_to_tell": 1}}, "all methods": {"on_each_member's_sign": {"agree": 3, "disagree": 0}, "on_each_pair's_order": {"agree": 2, "disagree": 0, "too_close_to_tell": 1}}, "HSE06-D3(BJ) against r²SCAN+rVV10": {"on_each_member's_sign": {"agree": 3, "disagree": 0}, "on_each_pair's_order": {"agree": 3, "disagree": 0}, "mean_difference": -0.0667, "mean_absolute_difference_as_percent_of_the_mean_size": 6.8, "mean_absolute_difference_in_changes_between_members_as_percent_of_their_mean_size": 12.5}, "rev-vdW-DF2 against r²SCAN+rVV10": {"on_each_member's_sign": {"agree": 3, "disagree": 0}, "on_each_pair's_order": {"agree": 2, "disagree": 0, "too_close_to_tell": 1}, "mean_difference": -0.0233, "mean_absolute_difference_as_percent_of_the_mean_size": 2.4, "mean_absolute_difference_in_changes_between_members_as_percent_of_their_mean_size": 5.4}, "ωB97M-V against r²SCAN+rVV10": {"on_each_member's_sign": {"agree": 3, "disagree": 0}, "on_each_pair's_order": {"agree": 3, "disagree": 0}, "mean_difference": 0.0, "mean_absolute_difference_as_percent_of_the_mean_size": 1.4, "mean_absolute_difference_in_changes_between_members_as_percent_of_their_mean_size": 5.4}, "RPBE against r²SCAN+rVV10": {"on_each_member's_sign": {"agree": 3, "disagree": 0}, "on_each_pair's_order": {"agree": 3, "disagree": 0}, "mean_difference": -0.08, "mean_absolute_difference_as_percent_of_the_mean_size": 12.9, "mean_absolute_difference_in_changes_between_members_as_percent_of_their_mean_size": 41.1}}}, {"quantity": "the largest rise on the whole way from the reactants to the products, any desorption included, in eV", "methods_and_checks": ["A model of a step in thermal atomic layer etching. Materials and reagents are varied systematically, so this pair needn't be a known or workable etch. A star marks what is bound to the surface. Each gas is the one written molecule, though some would condense or form dimers, as those of Al and Ga do strongly. Plane-wave PAW DFT on slabs in the DFT code, with no zero-point terms. A learned potential proposed the structures, r²SCAN+rVV10 converged them, and any other method is a single point on those. This sort missed our check against the temperatures at which chlorosilanes begin to exchange Cl for F on fluoride powders, which tests only an order. Over 14 cases, the path's highest point over the free reagent in r²SCAN+rVV10 put 16 of 22 like pairs (73%) in the measured order, where the mark was 75% and chance gives 50%. No other reagent or sort of surface was tested. Si(CH₃)₄, which doesn't react, lay above SiCl₄ on 5 of the 5 fluorides that have both values, where the mark was 5 of 6. No single step's measured barrier was found. RPBE has no dispersion term, so can put a state that dispersion binds, as it does a large adsorbed molecule, far too high. The methods' agreement is therefore also counted without it. A search with twice the effort and another seed led DFT to a highest saddle or a product over 0.1 eV lower in 8 of 28 repeated cases (by up to 1.19 eV), and to another sort of outcome in 3. On bare oxides alone, it found a lower one in 4 of 7. "], "members": [{"member": "Br", "note": "F* + HBr → Br* + HF. H goes to a bridging F of the same Li atom. A learned potential found a lower route with no saddle. A second try's path, which wasn't taken, has its top 0.2 eV lower in r²SCAN+rVV10, so there may be an easier way. Its own record lists a doubt. Its saddle is very loose, or another motion's.", "r²SCAN+rVV10": 0.78, "HSE06-D3(BJ)": 0.68, "rev-vdW-DF2": 0.76, "RPBE": 0.62, "ωB97M-V": 0.76}, {"member": "CF₃COO", "note": "F* + CF₃COOH → CF₃COO* + HF. H goes to a bridging F that isn't bonded to that Li atom. Once the gas had left, the ligand moved to another atom. The path was followed only to where the leaving halogen is still bonded to the surface, so a saddle may follow, and the rise may be larger. No saddle was found on its path. Its own record lists a doubt. It counts from the gas bound at another site.", "r²SCAN+rVV10": 0.97, "HSE06-D3(BJ)": 0.92, "rev-vdW-DF2": 0.95, "RPBE": 0.93, "ωB97M-V": 0.89}, {"member": "CH₃COO", "note": "F* + CH₃COOH → CH₃COO* + HF. H goes to a bridging F that isn't bonded to that Li atom. Once the gas had left, the ligand moved to another atom. No saddle was found on its path, and the barrier is unknown."}, {"member": "Cl", "note": "F* + HCl → Cl* + HF. H goes to a bridging F of the same Li atom. A learned potential found a lower route with no saddle. Its own record lists a doubt.", "r²SCAN+rVV10": 0.83, "HSE06-D3(BJ)": 0.76, "rev-vdW-DF2": 0.79, "RPBE": 0.68, "ωB97M-V": 0.84}, {"member": "HCOO", "note": "F* + HCOOH → HCOO* + HF. H goes to a bridging F that isn't bonded to that Li atom. Once the gas had left, the ligand moved to another atom. The path was followed only to where the leaving halogen is still bonded to the surface, so a saddle may follow, and the rise may be larger. No saddle was found on its path. Its own record lists a doubt.", "r²SCAN+rVV10": 1.25, "HSE06-D3(BJ)": 1.16, "rev-vdW-DF2": 1.18, "RPBE": 1.03, "ωB97M-V": 1.16}, {"member": "I", "note": "F* + HI → I* + HF. H goes to a bridging F that isn't bonded to that Li atom. Once the gas had left, the ligand moved to another atom. The path was followed only to where the leaving halogen is still bonded to the surface, so a saddle may follow, and the rise may be larger. No saddle was found on its path. Its own record lists a doubt.", "r²SCAN+rVV10": 0.74, "HSE06-D3(BJ)": 0.5, "rev-vdW-DF2": 0.78, "RPBE": 0.62, "ωB97M-V": 0.59}, {"member": "OCH₃", "note": "F* + CH₃OH → OCH₃* + HF. H goes to a bridging F of the same Li atom. In r²SCAN+rVV10 this path's own products lie 0.1 eV above the saddle. Its own record lists a doubt.", "r²SCAN+rVV10": 1.46, "HSE06-D3(BJ)": 1.35, "rev-vdW-DF2": 1.37, "RPBE": 1.41, "ωB97M-V": 1.4}, {"member": "acac", "note": "F* + Hacac → acac* + HF. acac is acetylacetonate. H goes to a bridging F that isn't bonded to that Li atom. A learned potential found a lower route with no saddle. No path was converged up to one of its minima, so a higher saddle may lie there. Other bonds have also changed by the path's end. Once the gas had left, the ligand moved to another atom. Its path's highest saddle is another motion's."}, {"member": "hfac", "note": "F* + Hhfac → hfac* + HF. hfac is hexafluoroacetylacetonate. H goes to a bridging F that isn't bonded to that Li atom. Its path ends far above the lowest product."}, {"member": "tfac", "note": "F* + Htfac → tfac* + HF. tfac is trifluoroacetylacetonate. H goes to a bridging F that isn't bonded to that Li atom. No path was converged up to one of its minima, so a higher saddle may lie there. Once the gas had left, the ligand moved to another atom. Its path's highest saddle is another motion's."}], "agreement": {"margin": 0.03, "all methods but RPBE": {"on_each_member's_sign": {"agree": 6, "disagree": 0}, "on_each_pair's_order": {"agree": 12, "disagree": 0, "too_close_to_tell": 3}}, "all methods": {"on_each_member's_sign": {"agree": 6, "disagree": 0}, "on_each_pair's_order": {"agree": 12, "disagree": 0, "too_close_to_tell": 3}}, "HSE06-D3(BJ) against r²SCAN+rVV10": {"on_each_member's_sign": {"agree": 6, "disagree": 0}, "on_each_pair's_order": {"agree": 15, "disagree": 0}, "mean_difference": -0.11, "mean_absolute_difference_as_percent_of_the_mean_size": 10.9, "mean_absolute_difference_in_changes_between_members_as_percent_of_their_mean_size": 21.0}, "rev-vdW-DF2 against r²SCAN+rVV10": {"on_each_member's_sign": {"agree": 6, "disagree": 0}, "on_each_pair's_order": {"agree": 12, "disagree": 0, "too_close_to_tell": 3}, "mean_difference": -0.0333, "mean_absolute_difference_as_percent_of_the_mean_size": 4.6, "mean_absolute_difference_in_changes_between_members_as_percent_of_their_mean_size": 15.9}, "ωB97M-V against r²SCAN+rVV10": {"on_each_member's_sign": {"agree": 6, "disagree": 0}, "on_each_pair's_order": {"agree": 15, "disagree": 0}, "mean_difference": -0.065, "mean_absolute_difference_as_percent_of_the_mean_size": 6.8, "mean_absolute_difference_in_changes_between_members_as_percent_of_their_mean_size": 20.0}, "RPBE against r²SCAN+rVV10": {"on_each_member's_sign": {"agree": 6, "disagree": 0}, "on_each_pair's_order": {"agree": 14, "disagree": 0, "too_close_to_tell": 1}, "mean_difference": -0.123, "mean_absolute_difference_as_percent_of_the_mean_size": 12.3, "mean_absolute_difference_in_changes_between_members_as_percent_of_their_mean_size": 24.5}}}, {"quantity": "the saddle's energy from the gas, in eV", "methods_and_checks": ["A model of a step in thermal atomic layer etching. Materials and reagents are varied systematically, so this pair needn't be a known or workable etch. A star marks what is bound to the surface. Each gas is the one written molecule, though some would condense or form dimers, as those of Al and Ga do strongly. Plane-wave PAW DFT on slabs in the DFT code, with no zero-point terms. A learned potential proposed the structures, r²SCAN+rVV10 converged them, and any other method is a single point on those. This sort missed our check against the temperatures at which chlorosilanes begin to exchange Cl for F on fluoride powders, which tests only an order. Over 14 cases, the path's highest point over the free reagent in r²SCAN+rVV10 put 16 of 22 like pairs (73%) in the measured order, where the mark was 75% and chance gives 50%. No other reagent or sort of surface was tested. Si(CH₃)₄, which doesn't react, lay above SiCl₄ on 5 of the 5 fluorides that have both values, where the mark was 5 of 6. No single step's measured barrier was found. RPBE has no dispersion term, so can put a state that dispersion binds, as it does a large adsorbed molecule, far too high. The methods' agreement is therefore also counted without it. A search with twice the effort and another seed led DFT to a highest saddle or a product over 0.1 eV lower in 8 of 28 repeated cases (by up to 1.19 eV), and to another sort of outcome in 3. On bare oxides alone, it found a lower one in 4 of 7. "], "members": [{"member": "Br", "note": "F* + HBr → Br* + HF. H goes to a bridging F of the same Li atom. A learned potential found a lower route with no saddle. A second try's path, which wasn't taken, has its top 0.2 eV lower in r²SCAN+rVV10, so there may be an easier way. Its own record lists a doubt. Its saddle is very loose, or another motion's.", "r²SCAN+rVV10": 0.46, "HSE06-D3(BJ)": 0.29, "rev-vdW-DF2": 0.5, "RPBE": 0.62, "ωB97M-V": 0.55}, {"member": "CF₃COO", "note": "F* + CF₃COOH → CF₃COO* + HF. H goes to a bridging F that isn't bonded to that Li atom. Once the gas had left, the ligand moved to another atom. The path rises with no saddle."}, {"member": "CH₃COO", "note": "F* + CH₃COOH → CH₃COO* + HF. H goes to a bridging F that isn't bonded to that Li atom. Once the gas had left, the ligand moved to another atom. No saddle was found on its path, and the barrier is unknown."}, {"member": "Cl", "note": "F* + HCl → Cl* + HF. H goes to a bridging F of the same Li atom. A learned potential found a lower route with no saddle. Its own record lists a doubt.", "r²SCAN+rVV10": 0.5, "HSE06-D3(BJ)": 0.38, "rev-vdW-DF2": 0.51, "RPBE": 0.63, "ωB97M-V": 0.59}, {"member": "HCOO", "note": "F* + HCOOH → HCOO* + HF. H goes to a bridging F that isn't bonded to that Li atom. Once the gas had left, the ligand moved to another atom. The path rises with no saddle."}, {"member": "I", "note": "F* + HI → I* + HF. H goes to a bridging F that isn't bonded to that Li atom. Once the gas had left, the ligand moved to another atom. The path rises with no saddle."}, {"member": "OCH₃", "note": "F* + CH₃OH → OCH₃* + HF. H goes to a bridging F of the same Li atom. In r²SCAN+rVV10 this path's own products lie 0.1 eV above the saddle. Its own record lists a doubt.", "r²SCAN+rVV10": 0.9, "HSE06-D3(BJ)": 0.85, "rev-vdW-DF2": 0.98, "RPBE": 1.39, "ωB97M-V": 0.95}, {"member": "acac", "note": "F* + Hacac → acac* + HF. acac is acetylacetonate. H goes to a bridging F that isn't bonded to that Li atom. A learned potential found a lower route with no saddle. No path was converged up to one of its minima, so a higher saddle may lie there. Other bonds have also changed by the path's end. Once the gas had left, the ligand moved to another atom. Its path's highest saddle is another motion's."}, {"member": "hfac", "note": "F* + Hhfac → hfac* + HF. hfac is hexafluoroacetylacetonate. H goes to a bridging F that isn't bonded to that Li atom. The path rises with no saddle."}, {"member": "tfac", "note": "F* + Htfac → tfac* + HF. tfac is trifluoroacetylacetonate. H goes to a bridging F that isn't bonded to that Li atom. No path was converged up to one of its minima, so a higher saddle may lie there. Once the gas had left, the ligand moved to another atom. Its path's highest saddle is another motion's."}], "agreement": {"margin": 0.03, "all methods but RPBE": {"on_each_member's_sign": {"agree": 3, "disagree": 0}, "on_each_pair's_order": {"agree": 2, "disagree": 0, "too_close_to_tell": 1}}, "all methods": {"on_each_member's_sign": {"agree": 3, "disagree": 0}, "on_each_pair's_order": {"agree": 2, "disagree": 0, "too_close_to_tell": 1}}, "HSE06-D3(BJ) against r²SCAN+rVV10": {"on_each_member's_sign": {"agree": 3, "disagree": 0}, "on_each_pair's_order": {"agree": 3, "disagree": 0}, "mean_difference": -0.113, "mean_absolute_difference_as_percent_of_the_mean_size": 18.3, "mean_absolute_difference_in_changes_between_members_as_percent_of_their_mean_size": 27.3}, "rev-vdW-DF2 against r²SCAN+rVV10": {"on_each_member's_sign": {"agree": 3, "disagree": 0}, "on_each_pair's_order": {"agree": 2, "disagree": 0, "too_close_to_tell": 1}, "mean_difference": 0.0433, "mean_absolute_difference_as_percent_of_the_mean_size": 7.0, "mean_absolute_difference_in_changes_between_members_as_percent_of_their_mean_size": 15.9}, "ωB97M-V against r²SCAN+rVV10": {"on_each_member's_sign": {"agree": 3, "disagree": 0}, "on_each_pair's_order": {"agree": 3, "disagree": 0}, "mean_difference": 0.0767, "mean_absolute_difference_as_percent_of_the_mean_size": 12.4, "mean_absolute_difference_in_changes_between_members_as_percent_of_their_mean_size": 9.1}, "RPBE against r²SCAN+rVV10": {"on_each_member's_sign": {"agree": 3, "disagree": 0}, "on_each_pair's_order": {"agree": 2, "disagree": 0, "too_close_to_tell": 1}, "mean_difference": 0.26, "mean_absolute_difference_as_percent_of_the_mean_size": 41.9, "mean_absolute_difference_in_changes_between_members_as_percent_of_their_mean_size": 81.8}}}, {"quantity": "the adsorption energy, in eV", "methods_and_checks": ["A model of a step in thermal atomic layer etching. Materials and reagents are varied systematically, so this pair needn't be a known or workable etch. A star marks what is bound to the surface. Each gas is the one written molecule, though some would condense or form dimers, as those of Al and Ga do strongly. Plane-wave PAW DFT on slabs in the DFT code, with no zero-point terms. A learned potential proposed the structures, r²SCAN+rVV10 converged them, and any other method is a single point on those. This sort missed our check against the temperatures at which chlorosilanes begin to exchange Cl for F on fluoride powders, which tests only an order. Over 14 cases, the path's highest point over the free reagent in r²SCAN+rVV10 put 16 of 22 like pairs (73%) in the measured order, where the mark was 75% and chance gives 50%. No other reagent or sort of surface was tested. Si(CH₃)₄, which doesn't react, lay above SiCl₄ on 5 of the 5 fluorides that have both values, where the mark was 5 of 6. No single step's measured barrier was found. RPBE has no dispersion term, so can put a state that dispersion binds, as it does a large adsorbed molecule, far too high. The methods' agreement is therefore also counted without it. A search with twice the effort and another seed led DFT to a highest saddle or a product over 0.1 eV lower in 8 of 28 repeated cases (by up to 1.19 eV), and to another sort of outcome in 3. On bare oxides alone, it found a lower one in 4 of 7. "], "members": [{"member": "Br", "note": "F* + HBr → Br* + HF. Its own record lists a doubt.", "r²SCAN+rVV10": -0.32, "HSE06-D3(BJ)": -0.39, "rev-vdW-DF2": -0.26, "RPBE": 0.0, "ωB97M-V": -0.21}, {"member": "CF₃COO", "note": "F* + CF₃COOH → CF₃COO* + HF. Once the gas had left, the ligand moved to another atom. Its own record lists a doubt.", "r²SCAN+rVV10": -0.72, "HSE06-D3(BJ)": -0.74, "rev-vdW-DF2": -0.61, "RPBE": -0.21, "ωB97M-V": -0.64}, {"member": "CH₃COO", "note": "F* + CH₃COOH → CH₃COO* + HF. Once the gas had left, the ligand moved to another atom. Its own record lists a doubt.", "r²SCAN+rVV10": -0.67, "HSE06-D3(BJ)": -0.69, "rev-vdW-DF2": -0.56, "RPBE": -0.16, "ωB97M-V": -0.6}, {"member": "Cl", "note": "F* + HCl → Cl* + HF. Its own record lists a doubt.", "r²SCAN+rVV10": -0.33, "HSE06-D3(BJ)": -0.38, "rev-vdW-DF2": -0.28, "RPBE": -0.05, "ωB97M-V": -0.24}, {"member": "HCOO", "note": "F* + HCOOH → HCOO* + HF. Once the gas had left, the ligand moved to another atom. Its own record lists a doubt.", "r²SCAN+rVV10": -0.66, "HSE06-D3(BJ)": -0.67, "rev-vdW-DF2": -0.56, "RPBE": -0.19, "ωB97M-V": -0.58}, {"member": "I", "note": "F* + HI → I* + HF. Once the gas had left, the ligand moved to another atom. Its own record lists a doubt.", "r²SCAN+rVV10": -0.26, "HSE06-D3(BJ)": -0.38, "rev-vdW-DF2": -0.21, "RPBE": 0.06, "ωB97M-V": -0.17}, {"member": "OCH₃", "note": "F* + CH₃OH → OCH₃* + HF. Its own record lists a doubt.", "r²SCAN+rVV10": -0.44, "HSE06-D3(BJ)": -0.46, "rev-vdW-DF2": -0.35, "RPBE": -0.02, "ωB97M-V": -0.4}, {"member": "acac", "note": "F* + Hacac → acac* + HF. acac is acetylacetonate. Once the gas had left, the ligand moved to another atom. Its own record lists a doubt.", "r²SCAN+rVV10": -0.67, "HSE06-D3(BJ)": -0.79, "rev-vdW-DF2": -0.5, "RPBE": 0.27, "ωB97M-V": -0.65}, {"member": "hfac", "note": "F* + Hhfac → hfac* + HF. hfac is hexafluoroacetylacetonate. Its own record lists a doubt.", "r²SCAN+rVV10": -0.82, "HSE06-D3(BJ)": -0.77, "rev-vdW-DF2": -0.52, "RPBE": 0.58, "ωB97M-V": -0.75}, {"member": "tfac", "note": "F* + Htfac → tfac* + HF. tfac is trifluoroacetylacetonate. Once the gas had left, the ligand moved to another atom. Its own record lists a doubt.", "r²SCAN+rVV10": -0.76, "HSE06-D3(BJ)": -0.78, "rev-vdW-DF2": -0.51, "RPBE": 0.45, "ωB97M-V": -0.72}], "agreement": {"margin": 0.03, "all methods but RPBE": {"on_each_member's_sign": {"agree": 10, "disagree": 0}, "on_each_pair's_order": {"agree": 29, "disagree": 9, "too_close_to_tell": 7}}, "all methods": {"on_each_member's_sign": {"agree": 4, "disagree": 4, "too_close_to_tell": 2}, "on_each_pair's_order": {"agree": 14, "disagree": 24, "too_close_to_tell": 7}}, "HSE06-D3(BJ) against r²SCAN+rVV10": {"on_each_member's_sign": {"agree": 10, "disagree": 0}, "on_each_pair's_order": {"agree": 34, "disagree": 1, "too_close_to_tell": 10}, "mean_difference": -0.04, "mean_absolute_difference_as_percent_of_the_mean_size": 8.8, "mean_absolute_difference_in_changes_between_members_as_percent_of_their_mean_size": 24.5}, "rev-vdW-DF2 against r²SCAN+rVV10": {"on_each_member's_sign": {"agree": 10, "disagree": 0}, "on_each_pair's_order": {"agree": 32, "disagree": 6, "too_close_to_tell": 7}, "mean_difference": 0.129, "mean_absolute_difference_as_percent_of_the_mean_size": 22.8, "mean_absolute_difference_in_changes_between_members_as_percent_of_their_mean_size": 39.6}, "ωB97M-V against r²SCAN+rVV10": {"on_each_member's_sign": {"agree": 10, "disagree": 0}, "on_each_pair's_order": {"agree": 39, "disagree": 0, "too_close_to_tell": 6}, "mean_difference": 0.069, "mean_absolute_difference_as_percent_of_the_mean_size": 12.2, "mean_absolute_difference_in_changes_between_members_as_percent_of_their_mean_size": 13.5}, "RPBE against r²SCAN+rVV10": {"on_each_member's_sign": {"agree": 4, "disagree": 4, "too_close_to_tell": 2}, "on_each_pair's_order": {"agree": 17, "disagree": 21, "too_close_to_tell": 7}, "mean_difference": 0.638, "mean_absolute_difference_as_percent_of_the_mean_size": 112.9, "mean_absolute_difference_in_changes_between_members_as_percent_of_their_mean_size": 183.1}}}, {"quantity": "the reaction energy, in eV", "methods_and_checks": ["A model of a step in thermal atomic layer etching. Materials and reagents are varied systematically, so this pair needn't be a known or workable etch. A star marks what is bound to the surface. Each gas is the one written molecule, though some would condense or form dimers, as those of Al and Ga do strongly. Plane-wave PAW DFT on slabs in the DFT code, with no zero-point terms. A learned potential proposed the structures, r²SCAN+rVV10 converged them, and any other method is a single point on those. This sort missed our check against the temperatures at which chlorosilanes begin to exchange Cl for F on fluoride powders, which tests only an order. Over 14 cases, the path's highest point over the free reagent in r²SCAN+rVV10 put 16 of 22 like pairs (73%) in the measured order, where the mark was 75% and chance gives 50%. No other reagent or sort of surface was tested. Si(CH₃)₄, which doesn't react, lay above SiCl₄ on 5 of the 5 fluorides that have both values, where the mark was 5 of 6. No single step's measured barrier was found. RPBE has no dispersion term, so can put a state that dispersion binds, as it does a large adsorbed molecule, far too high. The methods' agreement is therefore also counted without it. A search with twice the effort and another seed led DFT to a highest saddle or a product over 0.1 eV lower in 8 of 28 repeated cases (by up to 1.19 eV), and to another sort of outcome in 3. On bare oxides alone, it found a lower one in 4 of 7. "], "members": [{"member": "Br", "note": "F* + HBr → Br* + HF. Its own record lists a doubt.", "r²SCAN+rVV10": 0.33, "HSE06-D3(BJ)": 0.06, "rev-vdW-DF2": 0.41, "RPBE": 0.48, "ωB97M-V": 0.28}, {"member": "CF₃COO", "note": "F* + CF₃COOH → CF₃COO* + HF. Once the gas had left, the ligand moved to another atom. Its own record lists a doubt.", "r²SCAN+rVV10": 0.26, "HSE06-D3(BJ)": 0.19, "rev-vdW-DF2": 0.34, "RPBE": 0.72, "ωB97M-V": 0.26}, {"member": "CH₃COO", "note": "F* + CH₃COOH → CH₃COO* + HF. Once the gas had left, the ligand moved to another atom. Its own record lists a doubt.", "r²SCAN+rVV10": 0.58, "HSE06-D3(BJ)": 0.44, "rev-vdW-DF2": 0.62, "RPBE": 0.95, "ωB97M-V": 0.55}, {"member": "Cl", "note": "F* + HCl → Cl* + HF. Its own record lists a doubt.", "r²SCAN+rVV10": 0.29, "HSE06-D3(BJ)": 0.1, "rev-vdW-DF2": 0.37, "RPBE": 0.46, "ωB97M-V": 0.25}, {"member": "HCOO", "note": "F* + HCOOH → HCOO* + HF. Once the gas had left, the ligand moved to another atom. Its own record lists a doubt.", "r²SCAN+rVV10": 0.59, "HSE06-D3(BJ)": 0.49, "rev-vdW-DF2": 0.63, "RPBE": 0.84, "ωB97M-V": 0.58}, {"member": "I", "note": "F* + HI → I* + HF. Once the gas had left, the ligand moved to another atom. Its own record lists a doubt.", "r²SCAN+rVV10": 0.48, "HSE06-D3(BJ)": 0.12, "rev-vdW-DF2": 0.57, "RPBE": 0.62, "ωB97M-V": 0.41}, {"member": "OCH₃", "note": "F* + CH₃OH → OCH₃* + HF. Its own record lists a doubt.", "r²SCAN+rVV10": 1.02, "HSE06-D3(BJ)": 0.89, "rev-vdW-DF2": 1.02, "RPBE": 1.27, "ωB97M-V": 1.0}, {"member": "acac", "note": "F* + Hacac → acac* + HF. acac is acetylacetonate. Once the gas had left, the ligand moved to another atom. Its own record lists a doubt.", "r²SCAN+rVV10": 1.04, "HSE06-D3(BJ)": 0.81, "rev-vdW-DF2": 1.06, "RPBE": 1.39, "ωB97M-V": 0.95}, {"member": "hfac", "note": "F* + Hhfac → hfac* + HF. hfac is hexafluoroacetylacetonate. The surface after is in the lowest form that was found with the ligand on that atom, and not the path's own. Its own record lists a doubt.", "r²SCAN+rVV10": 0.64, "rev-vdW-DF2": 0.7, "RPBE": 1.11, "HSE06-D3(BJ)": 0.49, "ωB97M-V": 0.61}, {"member": "tfac", "note": "F* + Htfac → tfac* + HF. tfac is trifluoroacetylacetonate. Once the gas had left, the ligand moved to another atom. Its own record lists a doubt.", "r²SCAN+rVV10": 0.89, "HSE06-D3(BJ)": 0.66, "rev-vdW-DF2": 0.91, "RPBE": 1.26, "ωB97M-V": 0.81}], "agreement": {"margin": 0.03, "all methods but RPBE": {"on_each_member's_sign": {"agree": 10, "disagree": 0}, "on_each_pair's_order": {"agree": 37, "disagree": 4, "too_close_to_tell": 4}}, "all methods": {"on_each_member's_sign": {"agree": 10, "disagree": 0}, "on_each_pair's_order": {"agree": 36, "disagree": 5, "too_close_to_tell": 4}}, "HSE06-D3(BJ) against r²SCAN+rVV10": {"on_each_member's_sign": {"agree": 10, "disagree": 0}, "on_each_pair's_order": {"agree": 37, "disagree": 3, "too_close_to_tell": 5}, "mean_difference": -0.187, "mean_absolute_difference_as_percent_of_the_mean_size": 30.6, "mean_absolute_difference_in_changes_between_members_as_percent_of_their_mean_size": 29.9}, "rev-vdW-DF2 against r²SCAN+rVV10": {"on_each_member's_sign": {"agree": 10, "disagree": 0}, "on_each_pair's_order": {"agree": 42, "disagree": 0, "too_close_to_tell": 3}, "mean_difference": 0.051, "mean_absolute_difference_as_percent_of_the_mean_size": 8.3, "mean_absolute_difference_in_changes_between_members_as_percent_of_their_mean_size": 10.8}, "ωB97M-V against r²SCAN+rVV10": {"on_each_member's_sign": {"agree": 10, "disagree": 0}, "on_each_pair's_order": {"agree": 39, "disagree": 0, "too_close_to_tell": 6}, "mean_difference": -0.042, "mean_absolute_difference_as_percent_of_the_mean_size": 6.9, "mean_absolute_difference_in_changes_between_members_as_percent_of_their_mean_size": 10.5}, "RPBE against r²SCAN+rVV10": {"on_each_member's_sign": {"agree": 10, "disagree": 0}, "on_each_pair's_order": {"agree": 38, "disagree": 2, "too_close_to_tell": 5}, "mean_difference": 0.298, "mean_absolute_difference_as_percent_of_the_mean_size": 48.7, "mean_absolute_difference_in_changes_between_members_as_percent_of_their_mean_size": 42.8}}}]}